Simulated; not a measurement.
{"formula": "Mg2BiH", "space_group": "Pnma", "property": "refractive index and optical absorption", "method": {"name": "r²SCAN by independent particles, moved to HSE06's gap, without excitons, local fields, phonons or spin–orbit coupling", "program": "dft", "known_error": "In our tests on 54 crystals with direct gaps over 1.2 eV, it missed the refractive index measured below the gap by 3% on average, while Abbe numbers were about a quarter too high, and absorption near the edge was often only half the measured."}, "notes": ["If p, d or f levels of Bi form a band edge, spin–orbit coupling mixes them, which can brighten a weak or forbidden transition, though not one that parity forbids, and can shrink the spread between polarisations.", "The onsets share the error of HSE06's gap. In our tests on 56 compounds of Tl, Pb or Bi, HSE06 without spin–orbit coupling missed the measured gap by 0.5 eV on average, and was usually too wide.", "Coordinates of k are in the reciprocal axes of the conventional cell.", "The remaining notes are on the crystal's structure and ground state.", "Without spin–orbit coupling, the gap in r²SCAN of a compound of Pb, Bi or Po can be far wider than the real one, as it is in PbTe and Bi₂Te₃.", "With spin–orbit coupling a gap in r²SCAN is usually too narrow, so it needn't be nearer the real one than the gap without."], "caution": "Some of these results are doubtful; see the notes after them.", "structure": {"cell": {"a": 8.346, "b": 5.829, "c": 6.607}, "sites": [["Mg", "4a", 0, 0, 0], ["Mg", "4c", 0.1067, 0.25, 0.4411], ["Bi", "4c", 0.3036, 0.25, 0.8284], ["H", "4c", 0.4894, 0.25, 0.3171]], "relaxed_in": "r²SCAN", "starting_structure": "a calculated one from the Alexandria database"}, "values": {"refractive_index_at_long_wavelengths": 3.55, "electronic_permittivity": 12.6, "refractive_index_at_589_nm": 4.96, "refractive_index_at_589_nm_by_polarisation": {"along a": 5.38, "along b": 4.81, "along c": 4.67}, "birefringence_at_long_wavelengths": 0.264, "birefringence_at_589_nm": 0.704, "abbe_number": null, "onset_of_direct_absorption_at_1_per_μm_eV": 1.36, "onset_above_band_gap_eV": 0.36, "onset_of_direct_absorption_at_10_per_μm_eV": 2.01, "direct_absorption_at_589_nm_per_μm": 13, "efficiency_of_an_ideal_solar_cell_0.5_μm_thick_by_direct_absorption_percent": 22.2}, "ground_state": {"method": "r²SCAN", "program": "dft", "energy_above_hull_meV_per_atom": 30, "magnetic_order": "none"}, "notes_on_the_results": {"notes": ["Every transition is moved up by 0.07 eV, which makes the least direct gap 1.07 eV, as in HSE06. The band gap in HSE06 is 1.00 eV, and without phonons nothing is absorbed between the two.", "The transition across r²SCAN's least direct gap, at a point near k = (0.1, 0, 0), is forbidden or nearly so: its Kane energy 2|p|²/m is under 0.01 eV. The first transition at that point whose mean Kane energy is 1 eV or more lies 0.72 eV higher.", "Some polarisation reaches 1 per μm at 1.32 eV, and at 1.71 eV all of them do, a spread of 0.38 eV. By axis, it is first reached at 1.32 eV along a, 1.71 eV along b and 1.36 eV along c.", "Up to 8 eV, the mean ε₂, smoothed by 0.1 eV, has a peak of 21 at 3.4 eV.", "Light of 589 nm lies above the direct gap, so the index there is the real part of a complex one, which we haven't tested and which can change fast with the wavelength. The mean index doesn't rise from 656 nm to 486, where it is 4.61 and 4.57, so it has no Abbe number.", "Sunlight (AM1.5G) offers 48.1 mA/cm² above the band gap of 1.00 eV, of which a film 500 nm thick on a mirror, with no reflection at its front, absorbs 34.3 by direct transitions. With only the radiative loss of a perfect absorber with that gap, a film's efficiency would be 22.2%.", "Spin–orbit coupling, which is left out, narrows the least direct gap by 0.09 eV, and may move the onsets by as much. A solar cell's efficiency could be far from this one."]}, "run_times": {"this_property": ["HSE06 single point with band energies (16 atoms, 54 k-points, bands at 6 k-points): 37 s on 16 vCPUs (Intel Xeon).", "r²SCAN single point with independent-particle optics (16 atoms, 72 k-points, 36-point k-mesh for the optics, 134 bands, k·p interpolation between the k-points): 2.0 min on 4 vCPUs (Intel Xeon).", "r²SCAN single point with independent-particle optics (16 atoms, 72 k-points, 1 k-point for the optics, 23 empty bands): 31 s on 4 vCPUs (Intel Xeon).", "Together these used 20 vCPU-minutes."]}}